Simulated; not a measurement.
{"formula": "CaPd3P", "space_group": "Aea2", "property": "Seebeck coefficient against doping and temperature", "of": {"carriers": "electrons"}, "method": {"name": "Boltzmann equation at a constant relaxation time, on HSE06's bands with spin–orbit coupling, as our own script fitted them to its levels and r²SCAN's", "program": "The DFT code and BoltzTraP2 26.3.1", "known_error": "In our tests on five undoped semimetals at 300 K, it had the wrong sign in two, and missed the measured coefficients by 8 to 79 μV/K, while it gave another, Fe₂VAl, a false gap of about 1 eV. In later tests with the DFT code on ScAs and WSi₂, whose bands overlap by over 1 eV, it had the right signs, and missed their small coefficients by up to 7 μV/K. Our only test on a doped crystal whose bands overlap by over 0.1 eV in r²SCAN was Cu₃SbSe₄, which is really a semiconductor, and there it missed measured coefficients by up to 370 μV/K."}, "notes": ["Each mass is that of one parabolic band with as many electrons and the same conductivity or Seebeck coefficient. Those are of the electrons alone, and count the undoped crystal's own among them.", "The values without an axis are for grains of all orientations side by side.", "While one sign of carrier conducts, the coefficient depends on how the relaxation time changes with energy, and not on its length. The second set of values has scattering in proportion to the density of states, which in doped crystals missed measurements by more, nearly always falling short, and sometimes had the wrong sign. Among undoped semimetals it had the measured sign in CoSi, NbP, NbAs, TaAs and ScAs, but on r²SCAN's bands not in Fe₂VAl.", "Doping only moves the Fermi level in the static crystal's bands, which is crude at 10²¹ per cm³. Phonon drag and polarons are left out, and whether the crystal can be so doped or so heated isn't calculated."], "caution": "Some of these results are doubtful; see the notes after them.", "values": {"seebeck_coefficient_microvolt_per_K": null}, "structure": {"cell": {"a": 8.895, "b": 9.136, "c": 8.773}, "sites": [["Ca", "4a", 0, 0, 0], ["Ca", "4a", 0, 0, 0.449], ["Pd", "8b", 0.0434, 0.219, 0.7096], ["Pd", "8b", 0.2161, 0.2524, 0.9809], ["Pd", "8b", 0.2221, 0.4497, 0.2298], ["P", "8b", 0.1946, 0.1865, 0.2399]], "relaxed_in": "r²SCAN", "starting_structure": "a calculated one from the Open Quantum Materials Database"}, "ground_state": {"method": "r²SCAN", "program": "dft", "energy_above_hull_meV_per_atom": 0, "magnetic_order": "none"}, "notes_on_the_results": {"notes": ["The interpolation misses further points by about 15 meV, which is more than our check allows. So the figures are only a guide, and aren't counted as this crystal's values.", "The bands are r²SCAN's, corrected by a fit to HSE06's own levels at 61 k-points. Near the edges the fit misses a point that is left out of it by about 26 meV, on average.", "The bands have an overlap of 0.91 eV, against an overlap of 0.77 eV in r²SCAN with spin–orbit coupling. A narrow gap or an overlap can change much with the method, and these results with it. HSE06 was made self-consistent on a thin k-mesh, which can widen a narrow gap by about 0.05 eV.", "Within 0.3 eV of their bottom, the conduction bands have minima at the zone-boundary point k = (0, 1, 0) (one valley), at a point near k = (0, 0.02, 0.48) (2 valleys, 0.10 eV higher), at Γ (one valley, 0.17 eV higher), at a point near k = (0.5, 0.52, 0.42) (4 valleys, in one spin–orbit branch, 0.20 eV higher) and further off at other points. Here k is in the reciprocal axes of the conventional cell. Valleys with a barrier of under 15 meV between them count as one. Where the coupling parts the spins, a valley that is named for a point may lie beside it.", "BoltzTraP2 interpolated the bands from 665 k-points that symmetry leaves distinct, and misses further points in and around the overlap by about 15 meV.", "If the real crystal has a gap, even HSE06 may leave it too narrow or closed, since the structure was relaxed without one, which can move the bonds that set it.", "The undoped crystal's own electrons and holes change the coefficient by 10 μV/K or more up to 10²¹ per cm³ at 300 K, up to 10²¹ at 600 K and up to 10²¹ at 900 K, and the second set's often at heavier doping and lower temperature too. Those values hang on the overlap, and on giving electrons and holes the same relaxation time.", "The undoped values hang on the overlap, and the coefficient above all on the assumption that electrons and holes have the same relaxation time. At 300 and 600 K the two sets disagree even in its sign, so the bands alone don't settle it.", "The highest power factor is sought among the dopings of 10¹⁷ to 10²¹ per cm³ that give the coefficient the carriers' own sign, and leave the Fermi level within 0.5 eV of the overlap. At 300 and 600 K it is still rising at one of those limits. At 300, 600 and 900 K its coefficient is under 100 μV/K in size, so the carriers' own conduction of heat would leave a poor thermoelectric."]}, "run_times": {"this_property": ["r²SCAN+SOC single point with band energies, 19 runs (20 atoms, 150 k-points): from 2.0 min (bands at 7 k-points) to 4.4 min (bands at 54 k-points) on 16 vCPUs (Intel Xeon), summing to 54 min.", "Gaussian-process model of a hybrid's correction to the bands, 5 runs: 2 to 4 s each on 4 vCPUs (AMD EPYC), summing to 14 s.", "HSE06+SOC single point with band energies, 9 runs (20 atoms, 16 k-points, bands at 6 k-points, light settings): 3.2 to 9.8 min each on 32 vCPUs (Intel Xeon), summing to 48 min.", "BoltzTraP2, band interpolation and Boltzmann transport (20 atoms, 30 bands, 665 irreducible k-points): 15 s on 4 vCPUs (AMD EPYC).", "BoltzTraP2, band interpolation and search for valleys (20 atoms, 30 bands, 665 irreducible k-points): 10 s on 4 vCPUs (AMD EPYC).", "Together these used 40 vCPU-hours."]}}